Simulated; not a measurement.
{"material": "amorphous ScTaO₄ on GaAs", "family": "amorphous insulators on silicon, germanium and other cubic channels", "design": {"channel": "GaAs", "host": "Sc", "guest": "Ta", "share": 0.5, "nitrogen": 0}, "what": "one periodic stack of amorphous ScTaO₄ and GaAs(001), with two interfaces", "formula": "Ga48Sc21Ta21As40O96", "method": "A stack is periodic, with two abrupt interfaces on GaAs(001), and has no native oxide, interlayer, hydrogen or fixed charge. Both of the channel's faces end in Ga. The insulator has just enough extra anions to take the electrons of the faces' cut bonds. The insulator was melted and quenched between the faces by the learned potential PET-MAD, with every mass set to 25 u, under restraints that keep the channel whole, its back bonds free of anions, the anions apart and the film unpolarised. Then r²SCAN relaxed it for up to about eight steps at one k-point, with the channel's inner planes held, and lined up the two sides by the potentials at their atoms. The insulator's edges are medians over 6 cells of the glass alone, which PET-MAD quenched and r²SCAN relaxed. They are from PBE0 with 1/ε∞ of exact exchange, in one snapshot of PET-MAD's zero-point and 300 K vibrations. The channel's edges are HSE06's at r²SCAN's lattice, with the valence edge raised as spin–orbit coupling raises r²SCAN's. The code is our DFT code, but for the channel's lattice and spin–orbit shift and the glass's ε∞, which are VASP's.", "check_against_measurements": {"summary": "This method failed its check, against internal photoemission from one group on 12 channels and photoemission from seven groups on silicon. Between channels, a change in the insulator's conduction edge over the channel's valence edge was 0.68 eV off (root mean square), where 0.5 was allowed and predicting no change gives 0.70. A change of insulator was 0.69 eV off for electrons, against 0.64, and 0.87 for holes, against 0.92. Without silica, both were about twice as far off as predicting no change. Against internal photoemission, the conduction edges of insulators other than silica lay 0.5 eV too low on silicon, on average, and 0.5 eV too high on germanium. Barriers for holes were 0.7 eV too high on average, and Al₂O₃'s and HfO₂'s on silicon 0.9 to 2.3 eV too high. Nine of the alloy channels weren't compared, SiGe among them. The channel's gap, which the barrier for electrons subtracts, is unchecked, as are the density, the permittivity and the bonds.", "properties": {}}, "caveats": ["The potential feels no long-range field, and it sets where the ions near the interface end up, and so the interface's dipole. Melting eight pairs again in r²SCAN moved their mean barriers by up to 0.7 eV, and the standard errors leave that out.", "A stack has a gap if r²SCAN gives it over 0.3 eV at its one k-point. The others are averaged in, and the mean is unsound if they are the majority.", "By our own rule, a cell is partly crystallised if its cations' strongest Bragg peak is over half a perfect crystal's. Glassy ones have 0.15 to 0.4 of it, and some lie between.", "The hybrid's gaps of these glasses can miss those of real films by about 2 eV either way. Silica's is 9.9 eV against a measured 8.9 (Afanas'ev and Stesmans, 2000)."], "this_stack": {"electron_barrier_ev": 1.263, "hole_barrier_ev": 3.25, "r2scan_gap_at_one_k_point_ev": 1.653}, "mean_of_all_stacks": {"electron_barrier_ev": 1.449, "hole_barrier_ev": 3.064, "percent_with_a_gap": 100.0}, "partly_crystallised": false, "strongest_bragg_peak_of_the_cations": 0.366, "mean_atom_of_the_channel_faces": {"bonds_to_insulator_anions": 2.188, "bonds_to_insulator_cations": 0.188, "bonds_along_the_face": 0.0, "share_with_under_four_bonds": 0.0}, "largest_force_left_ev_angstrom": 0.068, "quench_ps": 13.8, "structure_from_learned_potential": {"lattice_angstrom": [[11.336, 0.0, 0.0], [0.0, 11.336, 0.0], [0.0, 0.0, 33.733]], "sites_fractional": [["Ga", 0.0157, 0.9996, 0.4174], ["Ga", 0.2096, 0.2351, 0.4217], ["Ga", 0.0169, 0.5514, 0.4403], ["Ga", 0.2385, 0.737, 0.4124], ["Ga", 0.5041, 0.0548, 0.4344], ["Ga", 0.7484, 0.2384, 0.4279], ["Ga", 0.5126, 0.5144, 0.4138], ["Ga", 0.717, 0.7427, 0.4138], ["As", 0.1088, 0.3887, 0.3838], ["As", 0.3717, 0.1365, 0.3826], ["As", 0.1244, 0.8722, 0.3732], ["As", 0.3732, 0.6202, 0.3734], ["As", 0.6274, 0.3637, 0.3796], ["As", 0.874, 0.1236, 0.3808], ["As", 0.604, 0.8946, 0.3831], ["As", 0.88, 0.6275, 0.3825], ["Ga", 0.9996, 0.2538, 0.3384], ["Ga", 0.2557, 0.003, 0.3369], ["Ga", 0.9957, 0.7461, 0.3353], ["Ga", 0.2433, 0.4898, 0.3365], ["Ga", 0.499, 0.2505, 0.3367], ["Ga", 0.7468, 0.9995, 0.3382], ["Ga", 0.4993, 0.7552, 0.3363], ["Ga", 0.7525, 0.4974, 0.3388], ["As", 0.125, 0.125, 0.2941], ["As", 0.375, 0.375, 0.2941], ["As", 0.125, 0.625, 0.2941], ["As", 0.375, 0.875, 0.2941], ["As", 0.625, 0.125, 0.2941], ["As", 0.875, 0.375, 0.2941], ["As", 0.625, 0.625, 0.2941], ["As", 0.875, 0.875, 0.2941], ["Ga", 0.0, 0.0, 0.252], ["Ga", 0.25, 0.25, 0.252], ["Ga", 0.0, 0.5, 0.252], ["Ga", 0.25, 0.75, 0.252], ["Ga", 0.5, 0.0, 0.252], ["Ga", 0.75, 0.25, 0.252], ["Ga", 0.5, 0.5, 0.252], ["Ga", 0.75, 0.75, 0.252], ["As", 0.125, 0.375, 0.21], ["As", 0.375, 0.125, 0.21], ["As", 0.125, 0.875, 0.21], ["As", 0.375, 0.625, 0.21], ["As", 0.625, 0.375, 0.21], ["As", 0.875, 0.125, 0.21], ["As", 0.625, 0.875, 0.21], ["As", 0.875, 0.625, 0.21], ["Ga", 0.0, 0.25, 0.168], ["Ga", 0.25, 0.0, 0.168], ["Ga", 0.0, 0.75, 0.168], ["Ga", 0.25, 0.5, 0.168], ["Ga", 0.5, 0.25, 0.168], ["Ga", 0.75, 0.0, 0.168], ["Ga", 0.5, 0.75, 0.168], ["Ga", 0.75, 0.5, 0.168], ["As", 0.125, 0.125, 0.126], ["As", 0.375, 0.375, 0.126], ["As", 0.125, 0.625, 0.126], ["As", 0.375, 0.875, 0.126], ["As", 0.625, 0.125, 0.126], ["As", 0.875, 0.375, 0.126], ["As", 0.625, 0.625, 0.126], ["As", 0.875, 0.875, 0.126], ["Ga", 0.0046, 0.9947, 0.0818], ["Ga", 0.2512, 0.2505, 0.0829], ["Ga", 0.0003, 0.5054, 0.0832], ["Ga", 0.2452, 0.7561, 0.0823], ["Ga", 0.4995, 0.0011, 0.0828], ["Ga", 0.7544, 0.2474, 0.0881], ["Ga", 0.5019, 0.501, 0.0843], ["Ga", 0.7553, 0.7463, 0.081], ["As", 0.1439, 0.3939, 0.0412], ["As", 0.3707, 0.1238, 0.0389], ["As", 0.1215, 0.8674, 0.0346], ["As", 0.3872, 0.6415, 0.0415], ["As", 0.6328, 0.3697, 0.0477], ["As", 0.8831, 0.1376, 0.0457], ["As", 0.6374, 0.8891, 0.0402], ["As", 0.8897, 0.6273, 0.0366], ["Ga", 0.991, 0.2868, 0.0076], ["Ga", 0.2507, 0.9963, 0.993], ["Ga", 0.0395, 0.7153, 0.98], ["Ga", 0.2681, 0.5308, 0.9961], ["Ga", 0.5319, 0.228, 0.0065], ["Ga", 0.7526, 0.0343, 0.9996], ["Ga", 0.486, 0.7958, 0.0005], ["Ga", 0.7686, 0.4774, 0.0046], ["O", 0.8768, 0.5161, 0.5973], ["O", 0.9096, 0.9467, 0.8027], ["O", 0.2975, 0.7433, 0.91], ["O", 0.912, 0.6349, 0.4784], ["O", 0.0598, 0.2369, 0.6154], ["O", 0.7293, 0.0816, 0.8387], ["Ta", 0.5934, 0.6305, 0.7611], ["Sc", 0.9025, 0.0151, 0.8531], ["O", 0.0043, 0.3655, 0.5468], ["Sc", 0.6013, 0.7771, 0.5209], ["O", 0.3502, 0.5513, 0.8618], ["O", 0.9052, 0.6663, 0.948], ["O", 0.8058, 0.3842, 0.8148], ["O", 0.3624, 0.4568, 0.6594], ["O", 0.1524, 0.5992, 0.9652], ["Ta", 0.7431, 0.3568, 0.7666], ["O", 0.8784, 0.4098, 0.8926], ["O", 0.2617, 0.5343, 0.513], ["O", 0.8188, 0.6373, 0.8678], ["O", 0.4876, 0.379, 0.5338], ["Ta", 0.8804, 0.3314, 0.5021], ["O", 0.5349, 0.7653, 0.9487], ["Ta", 0.6235, 0.7696, 0.6412], ["Sc", 0.7321, 0.0861, 0.5077], ["O", 0.4041, 0.0434, 0.4798], ["O", 0.123, 0.4959, 0.6159], ["Ta", 0.8972, 0.2831, 0.924], ["O", 0.4477, 0.0234, 0.8216], ["O", 0.4835, 0.7931, 0.8644], ["O", 0.1327, 0.0912, 0.4401], ["O", 0.0078, 0.057, 0.6851], ["O", 0.318, 0.1219, 0.5461], ["O", 0.3036, 0.9516, 0.8878], ["O", 0.8669, 0.8827, 0.8924], ["O", 0.8307, 0.9464, 0.5255], ["O", 0.5053, 0.0134, 0.909], ["Sc", 0.2925, 0.4573, 0.6056], ["O", 0.985, 0.9048, 0.6132], ["O", 0.0014, 0.1645, 0.8949], ["Ta", 0.4845, 0.6299, 0.8485], ["Sc", 0.793, 0.9097, 0.7651], ["O", 0.1426, 0.6527, 0.4496], ["Sc", 0.7364, 0.4822, 0.862], ["O", 0.512, 0.3118, 0.9589], ["O", 0.5835, 0.1442, 0.55], ["O", 0.6079, 0.4443, 0.6793], ["Ta", 0.8916, 0.7992, 0.4943], ["O", 0.9063, 0.3666, 0.6526], ["Sc", 0.8493, 0.8565, 0.5764], ["O", 0.7127, 0.5114, 0.7485], ["O", 0.8293, 0.8962, 0.7076], ["Ta", 0.9217, 0.7252, 0.8976], ["O", 0.1899, 0.3786, 0.9075], ["Ta", 0.4368, 0.8575, 0.917], ["O", 0.6372, 0.608, 0.4318], ["Sc", 0.3883, 0.8609, 0.8009], ["O", 0.1853, 0.0175, 0.6003], ["Ta", 0.1291, 0.8787, 0.5741], ["O", 0.7925, 0.23, 0.5404], ["Sc", 0.4038, 0.7368, 0.5855], ["O", 0.5774, 0.5806, 0.893], ["O", 0.6091, 0.5493, 0.8166], ["O", 0.069, 0.8249, 0.9378], ["Ta", 0.483, 0.546, 0.6809], ["O", 0.7732, 0.1817, 0.9158], ["O", 0.6056, 0.5922, 0.5194], ["O", 0.4099, 0.8923, 0.7466], ["O", 0.3177, 0.8107, 0.4522], ["O", 0.7637, 0.8696, 0.6279], ["Sc", 0.5603, 0.886, 0.7243], ["O", 0.3716, 0.8986, 0.973], ["Ta", 0.5977, 0.1117, 0.8106], ["Sc", 0.2326, 0.5583, 0.9089], ["O", 0.0, 0.7998, 0.5426], ["O", 0.2224, 0.7604, 0.5917], ["O", 0.4339, 0.916, 0.5706], ["Ta", 0.8903, 0.9661, 0.6614], ["O", 0.1632, 0.0704, 0.9528], ["O", 0.8583, 0.3583, 0.978], ["Sc", 0.0062, 0.9868, 0.9341], ["O", 0.6317, 0.3714, 0.9004], ["O", 0.8764, 0.998, 0.969], ["O", 0.7835, 0.3909, 0.4571], ["O", 0.7829, 0.7251, 0.5428], ["Sc", 0.168, 0.3851, 0.5102], ["O", 0.5639, 0.903, 0.667], ["Sc", 0.7529, 0.4605, 0.6464], ["O", 0.7236, 0.632, 0.6386], ["Ta", 0.1743, 0.2181, 0.9138], ["O", 0.4661, 0.6807, 0.643], ["O", 0.5931, 0.752, 0.5846], ["O", 0.3727, 0.5118, 0.9489], ["Ta", 0.9976, 0.4036, 0.603], ["O", 0.6381, 0.135, 0.4546], ["O", 0.0815, 0.6797, 0.8784], ["Sc", 0.6, 0.1913, 0.9194], ["O", 0.6584, 0.4245, 0.5991], ["Sc", 0.6397, 0.3185, 0.5543], ["O", 0.9644, 0.8928, 0.4573], ["O", 0.6721, 0.7768, 0.7696], ["O", 0.2345, 0.8142, 0.8251], ["Sc", 0.2241, 0.0793, 0.4918], ["O", 0.3995, 0.5596, 0.5774], ["O", 0.6448, 0.5257, 0.9718], ["O", 0.0887, 0.1375, 0.5316], ["Sc", 0.7394, 0.5587, 0.4781], ["O", 0.4478, 0.4955, 0.463], ["O", 0.0194, 0.4154, 0.4752], ["Ta", 0.4647, 0.0357, 0.5357], ["O", 0.2367, 0.3268, 0.569], ["O", 0.0476, 0.268, 0.956], ["O", 0.8436, 0.2786, 0.7323], ["Sc", 0.7231, 0.5778, 0.5719], ["Sc", 0.2512, 0.7353, 0.4957], ["O", 0.24, 0.2624, 0.4758], ["O", 0.8609, 0.1872, 0.473], ["O", 0.615, 0.2563, 0.7812], ["Ta", 0.5394, 0.4671, 0.9363], ["Ta", 0.3779, 0.102, 0.8731], ["O", 0.8098, 0.1067, 0.6548], ["O", 0.6397, 0.0127, 0.766], ["O", 0.0698, 0.9508, 0.8724], ["O", 0.1999, 0.9029, 0.5233], ["O", 0.5188, 0.1948, 0.8599], ["Ta", 0.4366, 0.5262, 0.5171], ["O", 0.7735, 0.4492, 0.5276], ["O", 0.3433, 0.1849, 0.9219], ["O", 0.631, 0.1253, 0.9786], ["O", 0.461, 0.5442, 0.7364], ["Ta", 0.1782, 0.8274, 0.8756], ["O", 0.4604, 0.695, 0.7946], ["O", 0.2263, 0.1643, 0.8606], ["O", 0.596, 0.9495, 0.5099], ["Ta", 0.1687, 0.1706, 0.5766], ["Sc", 0.9245, 0.2127, 0.6811], ["O", 0.419, 0.717, 0.5226], ["O", 0.5921, 0.6985, 0.7046], ["O", 0.7337, 0.7765, 0.4712]]}, "structure_after_r2scan": {"lattice_angstrom": [[11.336, 0.0, 0.0], [0.0, 11.336, 0.0], [0.0, 0.0, 33.733]], "sites_fractional": [["Ga", 0.0091, 0.9993, 0.4159], ["Ga", 0.2045, 0.2354, 0.4203], ["Ga", 0.0108, 0.5504, 0.4383], ["Ga", 0.2334, 0.7372, 0.4113], ["Ga", 0.4972, 0.0536, 0.4332], ["Ga", 0.7414, 0.2389, 0.4259], ["Ga", 0.5059, 0.5158, 0.4121], ["Ga", 0.7117, 0.7428, 0.4126], ["As", 0.1056, 0.3886, 0.3828], ["As", 0.3668, 0.1372, 0.3818], ["As", 0.1209, 0.8731, 0.3725], ["As", 0.3687, 0.6227, 0.3722], ["As", 0.6219, 0.3646, 0.3788], ["As", 0.8703, 0.1248, 0.3796], ["As", 0.6006, 0.8954, 0.382], ["As", 0.8758, 0.6294, 0.3816], ["Ga", 0.9985, 0.2525, 0.3377], ["Ga", 0.2542, 0.0023, 0.3366], ["Ga", 0.9944, 0.7453, 0.3348], ["Ga", 0.2413, 0.4888, 0.336], ["Ga", 0.4966, 0.2487, 0.3361], ["Ga", 0.7458, 0.9985, 0.3377], ["Ga", 0.4986, 0.7548, 0.3358], ["Ga", 0.7508, 0.4969, 0.3386], ["As", 0.125, 0.125, 0.2941], ["As", 0.375, 0.375, 0.2941], ["As", 0.125, 0.625, 0.2941], ["As", 0.375, 0.875, 0.2941], ["As", 0.625, 0.125, 0.2941], ["As", 0.875, 0.375, 0.2941], ["As", 0.625, 0.625, 0.2941], ["As", 0.875, 0.875, 0.2941], ["Ga", 0.0, 0.0, 0.252], ["Ga", 0.25, 0.25, 0.252], ["Ga", 0.0, 0.5, 0.252], ["Ga", 0.25, 0.75, 0.252], ["Ga", 0.5, 0.0, 0.252], ["Ga", 0.75, 0.25, 0.252], ["Ga", 0.5, 0.5, 0.252], ["Ga", 0.75, 0.75, 0.252], ["As", 0.125, 0.375, 0.21], ["As", 0.375, 0.125, 0.21], ["As", 0.125, 0.875, 0.21], ["As", 0.375, 0.625, 0.21], ["As", 0.625, 0.375, 0.21], ["As", 0.875, 0.125, 0.21], ["As", 0.625, 0.875, 0.21], ["As", 0.875, 0.625, 0.21], ["Ga", 0.0, 0.25, 0.168], ["Ga", 0.25, 0.0, 0.168], ["Ga", 0.0, 0.75, 0.168], ["Ga", 0.25, 0.5, 0.168], ["Ga", 0.5, 0.25, 0.168], ["Ga", 0.75, 0.0, 0.168], ["Ga", 0.5, 0.75, 0.168], ["Ga", 0.75, 0.5, 0.168], ["As", 0.125, 0.125, 0.126], ["As", 0.375, 0.375, 0.126], ["As", 0.125, 0.625, 0.126], ["As", 0.375, 0.875, 0.126], ["As", 0.625, 0.125, 0.126], ["As", 0.875, 0.375, 0.126], ["As", 0.625, 0.625, 0.126], ["As", 0.875, 0.875, 0.126], ["Ga", 0.0062, 0.9918, 0.0821], ["Ga", 0.2525, 0.2474, 0.0836], ["Ga", 0.0021, 0.5028, 0.0835], ["Ga", 0.246, 0.754, 0.0824], ["Ga", 0.5008, 0.9981, 0.0833], ["Ga", 0.7561, 0.245, 0.088], ["Ga", 0.5027, 0.499, 0.0846], ["Ga", 0.7558, 0.7448, 0.0815], ["As", 0.1434, 0.3875, 0.0415], ["As", 0.3691, 0.1175, 0.0395], ["As", 0.1181, 0.8599, 0.0347], ["As", 0.3858, 0.6354, 0.0415], ["As", 0.6306, 0.3645, 0.0476], ["As", 0.8815, 0.1308, 0.0453], ["As", 0.6365, 0.8833, 0.0402], ["As", 0.8866, 0.6207, 0.0365], ["Ga", 0.9904, 0.2796, 0.0083], ["Ga", 0.2504, 0.9865, 0.9948], ["Ga", 0.032, 0.6982, 0.9803], ["Ga", 0.2657, 0.5216, 0.9972], ["Ga", 0.5304, 0.2194, 0.0075], ["Ga", 0.7508, 0.0264, 0.9993], ["Ga", 0.4862, 0.7857, 0.0013], ["Ga", 0.7673, 0.4678, 0.0043], ["O", 0.8606, 0.512, 0.5962], ["O", 0.9, 0.9107, 0.8036], ["O", 0.2909, 0.7284, 0.912], ["O", 0.904, 0.6352, 0.4763], ["O", 0.0493, 0.2346, 0.6145], ["O", 0.723, 0.0559, 0.8398], ["Ta", 0.5819, 0.6013, 0.7619], ["Sc", 0.8925, 0.9825, 0.8535], ["O", 0.9912, 0.3641, 0.5459], ["Sc", 0.5917, 0.7786, 0.5196], ["O", 0.3457, 0.5362, 0.8629], ["O", 0.9002, 0.6403, 0.9475], ["O", 0.8023, 0.3652, 0.8132], ["O", 0.3339, 0.4694, 0.6582], ["O", 0.1486, 0.5853, 0.9657], ["Ta", 0.741, 0.3293, 0.7655], ["O", 0.8746, 0.387, 0.8918], ["O", 0.2523, 0.5329, 0.5125], ["O", 0.8168, 0.6122, 0.8664], ["O", 0.4815, 0.3781, 0.5291], ["Ta", 0.8704, 0.331, 0.5006], ["O", 0.5321, 0.7509, 0.9491], ["Ta", 0.616, 0.7642, 0.6411], ["Sc", 0.7225, 0.0852, 0.5053], ["O", 0.3934, 0.0475, 0.4782], ["O", 0.1033, 0.498, 0.6142], ["Ta", 0.893, 0.2655, 0.9253], ["O", 0.4382, 0.0026, 0.8219], ["O", 0.4742, 0.7753, 0.8649], ["O", 0.127, 0.0914, 0.4382], ["O", 0.0083, 0.0475, 0.6813], ["O", 0.3087, 0.1224, 0.5452], ["O", 0.2962, 0.9343, 0.8877], ["O", 0.8553, 0.8544, 0.892], ["O", 0.8175, 0.9442, 0.5243], ["O", 0.4978, 0.9963, 0.9088], ["Sc", 0.2741, 0.4658, 0.6035], ["O", 0.9782, 0.895, 0.6117], ["O", 0.9989, 0.1478, 0.8974], ["Ta", 0.4807, 0.6121, 0.8498], ["Sc", 0.7878, 0.8782, 0.7642], ["O", 0.1365, 0.6523, 0.4479], ["Sc", 0.7323, 0.4584, 0.8619], ["O", 0.5076, 0.3006, 0.9594], ["O", 0.5743, 0.1422, 0.548], ["O", 0.581, 0.4373, 0.673], ["Ta", 0.8825, 0.7983, 0.4925], ["O", 0.8868, 0.3564, 0.6498], ["Sc", 0.8398, 0.853, 0.5748], ["O", 0.6938, 0.4774, 0.7457], ["O", 0.8356, 0.8803, 0.7072], ["Ta", 0.9161, 0.7, 0.8976], ["O", 0.187, 0.3639, 0.9079], ["Ta", 0.4298, 0.8413, 0.9187], ["O", 0.6334, 0.606, 0.4293], ["Sc", 0.3754, 0.8392, 0.8033], ["O", 0.1743, 0.0149, 0.5978], ["Ta", 0.1207, 0.8745, 0.5723], ["O", 0.7822, 0.2287, 0.5383], ["Sc", 0.3972, 0.7351, 0.5839], ["O", 0.5777, 0.5656, 0.8927], ["O", 0.6009, 0.5256, 0.8163], ["O", 0.0614, 0.8061, 0.9373], ["Ta", 0.4644, 0.5445, 0.6798], ["O", 0.7663, 0.168, 0.9168], ["O", 0.5965, 0.5938, 0.5174], ["O", 0.3938, 0.8677, 0.7484], ["O", 0.3108, 0.812, 0.4516], ["O", 0.7566, 0.8631, 0.6268], ["Sc", 0.5455, 0.8601, 0.7271], ["O", 0.3689, 0.8865, 0.9736], ["Ta", 0.5916, 0.0859, 0.8117], ["Sc", 0.2272, 0.5417, 0.9104], ["O", 0.9909, 0.7995, 0.5405], ["O", 0.2152, 0.7541, 0.5879], ["O", 0.4276, 0.9141, 0.5683], ["Ta", 0.888, 0.9543, 0.6609], ["O", 0.1623, 0.0556, 0.9534], ["O", 0.8564, 0.3469, 0.9781], ["Sc", 0.0057, 0.9732, 0.9353], ["O", 0.6213, 0.355, 0.8994], ["O", 0.8711, 0.9862, 0.9674], ["O", 0.7765, 0.3914, 0.4553], ["O", 0.7757, 0.7218, 0.541], ["Sc", 0.1581, 0.384, 0.5092], ["O", 0.5649, 0.8937, 0.6706], ["Sc", 0.7357, 0.4539, 0.6449], ["O", 0.7132, 0.6273, 0.6392], ["Ta", 0.1711, 0.2033, 0.9151], ["O", 0.4559, 0.6823, 0.6411], ["O", 0.587, 0.7494, 0.5836], ["O", 0.3692, 0.5001, 0.9497], ["Ta", 0.9818, 0.4007, 0.6019], ["O", 0.6309, 0.1344, 0.4522], ["O", 0.0768, 0.6584, 0.879], ["Sc", 0.5932, 0.1781, 0.9204], ["O", 0.6447, 0.4236, 0.5964], ["Sc", 0.6292, 0.3167, 0.552], ["O", 0.9531, 0.8923, 0.4551], ["O", 0.6721, 0.7423, 0.7665], ["O", 0.2227, 0.7898, 0.8272], ["Sc", 0.2146, 0.0806, 0.4902], ["O", 0.3932, 0.5574, 0.5756], ["O", 0.6436, 0.5129, 0.9705], ["O", 0.0798, 0.1424, 0.5304], ["Sc", 0.7316, 0.5589, 0.4766], ["O", 0.4356, 0.504, 0.4607], ["O", 0.0105, 0.4159, 0.4742], ["Ta", 0.455, 0.0358, 0.5337], ["O", 0.2263, 0.3286, 0.5682], ["O", 0.0469, 0.2543, 0.9573], ["O", 0.8461, 0.2601, 0.7306], ["Sc", 0.7099, 0.5767, 0.5704], ["Sc", 0.2428, 0.7353, 0.4944], ["O", 0.2311, 0.263, 0.4747], ["O", 0.8513, 0.1869, 0.471], ["O", 0.6164, 0.2239, 0.7797], ["Ta", 0.5348, 0.4542, 0.9367], ["Ta", 0.3718, 0.0844, 0.8734], ["O", 0.8063, 0.0944, 0.6546], ["O", 0.6314, 0.9776, 0.7684], ["O", 0.0611, 0.9332, 0.8733], ["O", 0.1887, 0.9041, 0.5215], ["O", 0.5137, 0.1745, 0.8586], ["Ta", 0.4279, 0.5269, 0.5151], ["O", 0.7621, 0.4482, 0.5257], ["O", 0.3411, 0.1697, 0.922], ["O", 0.6256, 0.1148, 0.979], ["O", 0.448, 0.5264, 0.7357], ["Ta", 0.1699, 0.8093, 0.8781], ["O", 0.4575, 0.6772, 0.7954], ["O", 0.2208, 0.1485, 0.8616], ["O", 0.5827, 0.9498, 0.5059], ["Ta", 0.1608, 0.1704, 0.5755], ["Sc", 0.9243, 0.2025, 0.6776], ["O", 0.4113, 0.7164, 0.5211], ["O", 0.5717, 0.6816, 0.7043], ["O", 0.7238, 0.7763, 0.4699]]}, "definitions": "The barrier for holes is the channel's valence edge less the insulator's, and that for electrons is the insulator's conduction edge less the channel's. By our own rule, the glass's valence edge passes over one filled level for every 20 anions, which in oxides usually puts it 0.2 to 0.7 eV under the highest, and with nitrogen can put it further. Its conduction edge passes over up to as many empty levels that are spread over fewer than ten atoms.", "run_times": ["r²SCAN and HSE06 on the channel's crystal in our DFT code (8 atoms): 46 s on 16 vCPUs (Intel Xeon).", "melt, quench and vibrations of the glass with PET-MAD, 6 runs (102 atoms): 1,487 to 1,581 s each on 4 vCPUs (AMD EPYC).", "r²SCAN relaxation of the glass in our DFT code, 6 runs (102 atoms): 207 to 460 s each on 16 vCPUs (AMD EPYC).", "levels of the glass in our DFT code, once with HSE06 and twice with dielectric-dependent PBE0, 6 runs (102 atoms): 228 to 411 s each on 16 vCPUs (AMD EPYC).", "melt and quench of the insulator on the channel with PET-MAD, 10 runs (226 atoms): 925 to 1,587 s each on 16 vCPUs (AMD EPYC, Intel Xeon).", "r²SCAN relaxation of the stack in our DFT code, 10 runs (226 atoms): 257 to 800 s each on 16 vCPUs (AMD EPYC, Intel Xeon)."]}